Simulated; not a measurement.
{"formula": "Ga2AlAsTe3", "space_group": "Cm", "property": "infrared spectrum", "method": {"name": "r²SCAN+rVV10, from the harmonic vibrations at Γ and the Born charges, with the response to a field in r²SCAN", "program": "dft", "known_error": "In our tests of r²SCAN on 200 measured infrared and Raman lines of 41 crystals, half of the frequencies were within 1.6% and nine in ten within 7%, soft ones worst, but no intensity was compared with a measurement."}, "notes": ["By symmetry, the optical modes are 12A′ + 6A″, seen in both Raman and infrared spectra.", "Only a few kinds of bond are examined in naming a mode's motion, so it may also stretch others.", "The lines are at their harmonic, transverse frequencies. Stability away from Γ wasn't calculated. Intensities are areas, averaged over directions and for a mole of the formula as it's written. A relative one has the largest as 100. Brackets give the direction of the field that is absorbed. Only the main shares of the kinetic energy are given.", "The values leave out spin–orbit coupling."], "caution": "Some of these results are doubtful; see the notes after them.", "structure": {"cell": {"a": 13.682, "b": 4.105, "c": 7.17, "beta": 99.07}, "sites": [["Ga", "2a", 0, 0, 0], ["Ga", "2a", 0.2523, 0, 0.7583], ["Al", "2a", 0.4989, 0, 0.5317], ["As", "2a", 0.0681, 0, 0.7024], ["Te", "2a", 0.311, 0, 0.4396], ["Te", "2a", 0.5772, 0, 0.2088], ["Te", "2a", 0.8075, 0, 0.9878]], "relaxed_in": "r²SCAN+rVV10", "starting_structure": "a calculated one, made by putting other elements into a structure from the Materials Project or the Crystallography Open Database and relaxing it with the learned potential PET-OMat"}, "values": {"infrared_active_lines": 18, "strongest_line_cm-1": 317, "its_intensity_km_per_mol": 285, "total_intensity_km_per_mol": 1513, "highest_polar_longitudinal_frequency_cm-1": 377, "lines": [{"frequency_cm-1": 37, "symmetry": "A″ (∥ b)", "relative_intensity": 1, "raman_active": true, "kinetic_energy": "Te 84%"}, {"frequency_cm-1": 49, "symmetry": "A′ (⊥ b)", "relative_intensity": 0, "raman_active": true, "kinetic_energy": "Te 63%, Ga 25%"}, {"frequency_cm-1": 57, "symmetry": "A″ (∥ b)", "relative_intensity": 0, "raman_active": true, "kinetic_energy": "Te 63%, Ga 34%"}, {"frequency_cm-1": 78, "symmetry": "A″ (∥ b)", "relative_intensity": 0, "raman_active": true, "kinetic_energy": "As 50%, Al 21%, Te 18%"}, {"frequency_cm-1": 82, "symmetry": "A′ (⊥ b)", "relative_intensity": 0, "raman_active": true, "kinetic_energy": "Te 70%, Ga 16%"}, {"frequency_cm-1": 95, "symmetry": "A′ (⊥ b)", "relative_intensity": 3, "raman_active": true, "kinetic_energy": "Te 71%, Ga 18%"}, {"frequency_cm-1": 120, "symmetry": "A′ (⊥ b)", "relative_intensity": 4, "raman_active": true, "kinetic_energy": "Te 85%"}, {"frequency_cm-1": 153, "symmetry": "A′ (⊥ b)", "relative_intensity": 4, "raman_active": true, "kinetic_energy": "Te 57%, As 30%"}, {"frequency_cm-1": 160, "symmetry": "A′ (⊥ b)", "relative_intensity": 13, "raman_active": true, "kinetic_energy": "Te 58%, As 21%, Ga 21%"}, {"frequency_cm-1": 172, "symmetry": "A″ (∥ b)", "relative_intensity": 52, "raman_active": true, "kinetic_energy": "Ga 63%, Te 37%"}, {"frequency_cm-1": 181, "symmetry": "A″ (∥ b)", "relative_intensity": 29, "raman_active": true, "kinetic_energy": "Ga 63%, Te 37%"}, {"frequency_cm-1": 212, "symmetry": "A′ (⊥ b)", "relative_intensity": 55, "raman_active": true, "kinetic_energy": "Ga 71%, Te 26%"}, {"frequency_cm-1": 224, "symmetry": "A′ (⊥ b)", "relative_intensity": 11, "raman_active": true, "kinetic_energy": "Ga 53%, As 38%", "motion": "stretches Ga–As"}, {"frequency_cm-1": 236, "symmetry": "A′ (⊥ b)", "relative_intensity": 8, "raman_active": true, "kinetic_energy": "Ga 61%, As 22%, Te 16%"}, {"frequency_cm-1": 246, "symmetry": "A′ (⊥ b)", "relative_intensity": 62, "raman_active": true, "kinetic_energy": "Ga 61%, As 26%", "motion": "stretches Ga–As"}, {"frequency_cm-1": 286, "symmetry": "A′ (⊥ b)", "relative_intensity": 92, "raman_active": true, "kinetic_energy": "Al 84%"}, {"frequency_cm-1": 317, "symmetry": "A″ (∥ b)", "relative_intensity": 100, "raman_active": true, "kinetic_energy": "Al 71%, As 28%", "motion": "stretches Al–As"}, {"frequency_cm-1": 367, "symmetry": "A′ (⊥ b)", "relative_intensity": 95, "raman_active": true, "kinetic_energy": "Al 87%"}]}, "ground_state": {"method": "r²SCAN+rVV10", "program": "dft", "energy_above_hull_meV_per_atom": 23, "magnetic_order": "none"}, "notes_on_the_results": {"notes": ["The second strongest line, at 367 cm⁻¹, is 95% as strong as the strongest, so a small error could make them change places.", "The Born charges, as means over directions and each element's atoms, are 2.43 for Ga, 2.31 for Al, −2.08 for As and −1.70 for Te. A line's dipole needn't follow from the mean Born charges, since their principal values run from −2.72 to −0.56 for Te.", "The remaining notes are on the crystal's structure and ground state.", "In r²SCAN+rVV10, a gap as narrow as this crystal's is often half the real one, or less."]}, "run_times": {"this_property": ["r²SCAN+rVV10 finite-difference Γ-point phonons with their ground state (7 atoms, 192 k-points): 3.7 min on 16 vCPUs (Intel Xeon).", "r²SCAN DFPT permittivity and Born charges with their ground state (7 atoms, 192 k-points, further k-points of its own for the field's response): 2.4 min on 16 vCPUs (AMD EPYC).", "Together these used 98 vCPU-minutes."]}}